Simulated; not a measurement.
{"formula": "NaWF6", "space_group": "C2/m", "property": "electric field gradients and quadrupole couplings", "method": {"name": "r²SCAN+U (U = 3 eV on W)", "program": "dft", "known_error": "In our tests on 74 crystals, none a known magnet or with a U, 83 quadrupole couplings lay typically 10% from the measured ones, but small ones can be far off, and in four salts with nearly degenerate d orbitals Fe's Mössbauer splittings were mostly 1.6 to 3 times too large."}, "notes": ["The gradients are for atoms at rest. Vzz is the tensor's principal value of largest size. A coupling is the size of eQVzz/h, for the isotope's tabulated quadrupole moment Q (Stone, IAEA, INDC(NDS)-0833, 2021). A site's number counts its element's sites in the structure's order.", "Spin–orbit coupling is left out, which can move the gradients at and beside W. In our tests it moved some heavy elements' by next to nothing, and Bi's in Bi₂Se₃ by over half.", "We haven't compared a gradient at W with measurement, so the known error doesn't cover it.", "The gradients are those of the magnetic state, whose order, uneven filling of the orbitals or slight distortion can give a site a gradient or an asymmetry that the structure's symmetry forbids. Where it makes a site's atoms differ, the largest is given. An NQR line leaves out the hyperfine field of that order, which would split it.", "The remaining notes are on the crystal's structure and ground state.", "The gap in r²SCAN+U may be too narrow, but a U on Mo or W can also open a gap in a crystal that is really a metal.", "The magnetic orders were compared without spin–orbit coupling, which is strong on W, and can change which is lowest.", "r²SCAN+U can choose the wrong magnetic order, or give one to a crystal that really has none.", "A U can give moments to a compound with one d electron that really has none, as it does the metal SrVO₃, and VO₂, whose ions really pair.", "With a U, an order of the d orbitals can distort a crystal far more than it really does."], "caution": "The crystal's structure or ground state is in some doubt; see the notes after the results.", "values": {"sites": {"Na": {"Vzz_1e21_V_per_m2": 0.124, "asymmetry": 0.61, "Vzz_axis": "at 48° to its shortest bond (to F)", "isotope": "23Na", "quadrupole_coupling_size_MHz": 0.313, "highest_NQR_line_MHz": 0.166}, "W": {"Vzz_1e21_V_per_m2": -30.1, "asymmetry": 0.3}, "F1": {"Vzz_1e21_V_per_m2": 8.17, "asymmetry": 0.52}, "F2": {"Vzz_1e21_V_per_m2": 7.88, "asymmetry": 0.46}}}, "structure": {"cell": {"a": 9.595, "b": 6, "c": 5.571, "beta": 122.66}, "sites": [["Na", "2a", 0, 0, 0], ["W", "2d", 0, 0.5, 0.5], ["F", "4i", 0.2698, 0, 0.362], ["F", "8j", 0.0479, 0.2701, 0.7679]], "relaxed_in": "r²SCAN+U (U = 3 eV on W)", "starting_structure": "a calculated one, made by putting other elements into a structure from the Materials Project or the Crystallography Open Database and relaxing it with the learned potential PET-OMat"}, "ground_state": {"method": "r²SCAN+U", "program": "dft", "energy_above_hull_meV_per_atom": 0, "magnetic_order": "ferromagnetic", "kind_of_order_is_decided_in_this_method": false}, "notes_on_the_results": {"notes": ["The remaining notes are on the crystal's structure and ground state.", "The crystal's relaxation moved far from the starting structure.", "The crystal's relaxation began in space group Fm-3m with 8 atoms in the primitive cell, and didn't keep that symmetry.", "The magnetic order is undecided, since the lowest states are too close to rank with confidence.", "The electrons with a U may settle in several states, and this is the lowest that a search found in this cell."]}, "run_times": {"this_property": ["r²SCAN+U single point with electric field gradients (8 atoms, 320 k-points, spin-polarised): 10 s on 16 vCPUs (AMD EPYC)."]}}